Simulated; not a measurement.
{"title": "A matched pair for the selective deposition of HfO₂: HfCl₄, with AcOH as the inhibitor, on Cu(111) and on hydroxylated Si₃N₄", "precursor": "HfCl₄ [hafnium tetrachloride]", "inhibitor": "AcOH [acetic acid]", "co-reactant": "H₂O [water]", "series": ["Selective deposition: HfCl₄ [hafnium tetrachloride], after each inhibitor, on two surfaces. The first is bare Cu(111), and the second is β-Si₃N₄(0001) with 6.0 OH and 6.0 NH per nm²", "Selective deposition: HfCl₄ [hafnium tetrachloride], after AcOH [acetic acid], on two surfaces. The first is bare Cu(111), and the second is each member in turn"], "method": "Plane-wave PAW DFT, on periodic slabs. Learned potentials quenched any glass and proposed the poses and paths, and r²SCAN+rVV10 refined the lowest, so it gives the structures, bond lengths and charges. The other functionals' energies are single points on those structures, with hybrids only where the slab has a gap. A lower pose or path may exist, and only a few sorts of first reaction were searched. On a layer those were up to three sorts at what is left of the surface, and one attack on the inhibitor.", "known_errors": "Such calculations failed our test of whether they predict a measured selectivity. A kinetic rule, which we fixed beforehand, turned their energies into a call of growth on one surface, on the other, or with no selectivity. It was right for 22 of 50 published cases (44%), where always saying “no selectivity” is right for 25. Of the 25 selective cases it got 6 and had 3 backwards, and it called 9 of the other 25 selective. Where all the functionals agreed it was right for 19 of 38. On 24 further cases it got 11, as does that same guess. This tests the slabs, the energies and that rule together, and says nothing of any one energy's accuracy. The simpler comparisons of rates that are given here weren't tested themselves, and neither they nor the methods' agreement should be read as a forecast of whether or where a film grows. Each surface is one small, ideal patch, which is taken to stay as it is. A rate is that of the most reactive site that was found, however scarce, so a face with few such sites can seem as reactive as one with many. Steps, grain boundaries, dirt, later reactions, the precursor's decomposition in the gas and the growth of nuclei are left out, so a ratio of first steps' rates isn't a film's selectivity. This method's transition states missed our check against measurements: r²SCAN+rVV10 put 18 of 19, mostly of small molecules on silicon and metals, lower against the gas than experiments do, and was off by 0.38 eV on average (76% of their mean size, or 3.7 decades in a rate at 250 °C), and rev-vdW-DF2 by 0.30 eV (59%). A second check judged r²SCAN+rVV10's mean errors by pass marks that we fixed beforehand. Its measurements are mostly of small molecules, and its desorptions mostly of weakly bound ones, near 200 K. The 55 free-energy barriers to desorption from metals were 22% off, mostly too high, which passes, but is no better than guessing one value for all (rev-vdW-DF2 was 30% off, mostly too low, and misses). Without Au and Ag r²SCAN+rVV10's error is 32%, which would miss. The 31 on bare oxides and graphite were 18% off, which passes (rev-vdW-DF2 was 29% off, and misses). The 20 prefactors of desorption were 1.5 decades off, mostly too high, which only just passes, but is no better than guessing one value for all. The 16 free-energy barriers to a first reaction on metals were 26% off, mostly too low, which misses (rev-vdW-DF2 was 26% off, mostly too low, and misses). The 14 free-energy barriers to a layer's decomposition on metals were 51% off, mostly too high, which misses, and is no better than guessing one value for all (rev-vdW-DF2 was 50% off, and misses). The worst was four times too high, in a perfect layer that left its fragments no free site, and 3 more layers gave no value. The 10 chances that a precursor reacts at a collision were 4.2 decades off, too high in 8, which misses, and is no better than guessing one value for all (rev-vdW-DF2 was 4.0 decades off, too high in 8, and misses). About half of those references are our estimates from the dose that saturates a face, whereas the calculation is for its best site. The 12 chances that H₂ or CH₄ reacts at a collision with a metal were 1.6 decades off, too high in 12, which passes (rev-vdW-DF2 was 1.0 decades off, too high in 10, and passes). The 43 full layers' densities were 27% off, which misses. On metals the outcome was right for 42 of 43 molecules that react on heating, and 18 of 27 that leave whole, which misses. Another 5 of its slowest cases hadn't ended. No rate was checked for a precursor of Mo, Ru or Hf, on a native oxide, or for any precursor on a layer. The hydroxylated Si₃N₄ slab isn't in its lowest form. The values here count from the slab as it was prepared, unless they say otherwise.", "definitions": "Energies are electronic ones, in eV, with no zero-point term. A binding energy, a top and a reaction energy count from the surface and the molecule apart, and are negative where they lie lower. A reaction's top is its highest saddle, or what stands in for one, and its products may lie higher still. Its barrier is that top above the whole molecule's bound state, as it's given. No barrier was searched between that state and the gas or a path's start, so the desorption barrier is taken as the binding's size. A reaction's values are those of the site where its path was followed, and its product may lie lower at another. A table of the fastest reaction's rates takes each method's own fastest at each temperature. But on a layer each reaction's way in from the gas was followed too, and gives the top where it's the harder step. A layer's loss counts from the intact layer, with any co-reactant apart. It's that of one of the better-held molecules, so a weaker one may go sooner, and the last ones later. A method that has no value for it is given r²SCAN+rVV10's in the fates. Those and the uptakes are a freshly dosed layer's, before any co-reactant. A star marks what is bound to the surface, and ·H a molecule or ligand that has taken up a hydrogen.", "rates": {"about": "Rates are by transition-state theory, from each named method's energies on r²SCAN+rVV10's structures, with a value for each temperature. The spread is the range of the methods' logarithms. rev-vdW-DF2 and optB88-vdW are close kin, so their agreement shows little. Gases are ideal, with their translation, rigid rotation, symmetry number and spin. Calculated vibrations are r²SCAN+rVV10's harmonic ones, of the whole molecule and of the surface's light atoms that it engages. A small imaginary one counts as real, and any under 50 cm⁻¹ is raised to that. Vibrations from the clean face are r²SCAN+rVV10's harmonic ones for the same sort of state without the inhibitor, so they leave out any entropy that crowding takes. Estimated vibrations come from a rule of ours, which turns a gas's rigid motions into soft vibrations and is fitted to calculated ones, so their prefactors are only typical ones. On 919 calculated states, most of them outside that fit, it misses the free energy's thermal part by 12% on average (about 13-fold in a rate at 280 °C), and by far more with bulky ligands, so it's shifted to match a like calculated state where there is one. Every site is taken to cover 0.2 nm², to match the calculated one, to ignore its neighbours and to trap each molecule that strikes it while it's empty. Desorption follows from that by detailed balance. “At once” marks a constant over kT/h, about 10¹³ s⁻¹, where this theory fails and no spread is given. A reaction's rate is how fast an unreacted site is converted for good, if that were its only reaction. A product can fall back until its by-product leaves, or until a further step uses it up, which is assumed to take a second. Only the time that a site spends unreacted is counted, so a rate can exceed that step's. A layer's group that leaves as a molecule counts as lost only once it's in the gas. An H atom that splits off an arriving molecule on a metal is assumed not to return. The rate includes the wait for a molecule, so it can't exceed the collisions, and methods that all reach that limit may still differ on the barrier. Tunnelling, other conformers and a weakly bound molecule's free gliding are left out, so the spread isn't the whole error. These are single steps on an ideal face, and not rates of growth.", "celsius": [150, 250, 350], "pressures_Pa": {"precursor": 10, "inhibitor": 100, "co-reactant": 100}}, "surfaces": {"Cu(111)": {"is": "bare Cu(111)", "work_function_eV": {"r²SCAN+rVV10": 4.93}}, "hydroxylated Si₃N₄": {"is": "β-Si₃N₄(0001) with 6.0 OH and 6.0 NH per nm²", "note": "The crystal's own narrow channels run straight through the slab, to its held back. Its lowest empty level lies at its back.", "slab's_band_edges_from_the_vacuum_eV": {"r²SCAN+rVV10": {"highest_filled": -6.61, "lowest_empty": -1.92}, "HSE06-D3(BJ)": {"highest_filled": -7.25, "lowest_empty": -2.17}}}}, "precursor_on_the_clean_surfaces": {"Cu(111)": {"cell": "0.88 nm², 64 atoms before the gas, 4×4 k-points and 510 eV", "whole_molecule": {"held_by": "4 bonds between its Hf and the face's Cu and 3 bonds between its Cl and the face's Cu", "shortest_distances_Å": {"its Hf to the face's Cu": 2.51, "its Cl to the face's Cu": 2.43}, "its_most_stretched_bond": "Hf–Cl, by 8%", "bader_charge_of_the_bound_molecule_e": -0.3, "binding_energy_eV": {"r²SCAN+rVV10": -1.24, "rev-vdW-DF2": -0.72, "optB88-vdW": -0.78, "spread": "0.52 eV (42%)"}, "vibrations": "calculated", "desorption": {"log10_prefactor_per_second_at_250_C": 16.5, "log10_rate_constant_per_second": {"r²SCAN+rVV10": [3.0, 5.6, 7.4], "rev-vdW-DF2": [9.2, 10.6, 11.6], "optB88-vdW": [8.5, 10.1, 11.1], "spread": [6.2, 5.0, 4.2]}}}, "fastest_reaction_by_r²SCAN+rVV10_at_250_C": {"equation": "HfCl₄ → HfCl₃* + Cl*", "doubts": ["Some of these results are doubtful; see the notes after them."], "sort": "scission of its Hf–Cl bond", "lengths_at_its_top_Å": {"Hf–Cl, parting": 2.95}, "bader_charge_of_the_gas's_atoms_at_its_end_e": -0.21, "reaction_energy_eV": {"r²SCAN+rVV10": -1.19, "rev-vdW-DF2": -0.71, "optB88-vdW": -0.77, "spread": "0.48 eV (40%)"}, "vibrations": "calculated", "log10_prefactor_per_second_at_250_C": 12.8, "notes_on_the_results": {"doubts": ["By r²SCAN+rVV10 at 250 °C its product mostly falls back, so its rate rests on the assumed further step, and would be higher if that is quicker, as when its parts move apart on the metal or one of them desorbs."]}}}, "hydroxylated Si₃N₄": {"cell": "1.50 nm², 150 atoms before the gas, 1×1 k-points and 540 eV", "doubts": ["Some of these results are doubtful; see the notes after them."], "whole_molecule": {"held_by": "1 bond between its Hf and the face's O and 4 hydrogen bonds between its Cl and the face's H", "shortest_distances_Å": {"its Hf to the face's O": 1.94, "its Cl to the face's H": 2.16}, "its_most_stretched_bond": "Hf–Cl, by 8%", "bader_charge_of_the_bound_molecule_e": -0.16, "binding_energy_eV": {"r²SCAN+rVV10": -1.52, "rev-vdW-DF2": -1.25, "optB88-vdW": -1.51, "HSE06-D3(BJ)": -1.66, "ωB97M-V": -1.65, "spread": "0.41 eV (27%)"}, "vibrations": "calculated", "desorption": {"log10_prefactor_per_second_at_250_C": 17.3, "log10_rate_constant_per_second": {"r²SCAN+rVV10": [0.6, 3.8, 5.9], "rev-vdW-DF2": [3.7, 6.3, 8.0], "optB88-vdW": [0.6, 3.8, 6.0], "HSE06-D3(BJ)": [-1.1, 2.4, 4.8], "ωB97M-V": [-1.1, 2.4, 4.8], "spread": [4.8, 3.9, 3.2]}}}, "fastest_reaction_by_r²SCAN+rVV10_at_250_C": {"equation": "O–H* + HfCl₄ → O–HfCl₃* + HCl", "doubts": ["Some of these results are doubtful; see the notes after them."], "sort": "exchange of its Cl with the face's O–H", "lengths_at_its_top_Å": {"O–H, parting": 1.01, "H–Cl, forming": 1.93, "Hf–O, forming": 2.29}, "reaction_energy_with_the_by_product_in_the_gas_eV": {"r²SCAN+rVV10": 0.27, "rev-vdW-DF2": 0.43, "optB88-vdW": 0.24, "HSE06-D3(BJ)": 0.17, "ωB97M-V": 0.06, "spread": "0.37 eV (137%)"}, "the_same_with_the_product_settled_to_a_lower_form_which_the_rates_do_not_use_eV": {"r²SCAN+rVV10": -0.07, "rev-vdW-DF2": -0.03, "optB88-vdW": -0.2, "HSE06-D3(BJ)": -0.26, "ωB97M-V": -0.2, "spread": "0.23 eV"}, "desorption_barrier_of_the_by_product_eV": {"r²SCAN+rVV10": 0.41, "rev-vdW-DF2": 0.35, "optB88-vdW": 0.41, "HSE06-D3(BJ)": 0.4, "ωB97M-V": 0.39, "spread": "0.06 eV (15%)"}, "vibrations": "calculated", "log10_prefactor_per_second_at_250_C": 12.3, "notes_on_the_results": {"doubts": ["Another proposed path, which might be lower, came to nothing in DFT.", "A path with a saddle 0.22 eV lower was passed over, for its poorer product or its other stages."]}}, "other_reactions": [{"equation": "N–H* + HfCl₄ → N–HfCl₃* + HCl", "doubts": ["Some of these results are doubtful; see the notes after them."], "r²SCAN+rVV10": {"reaction_energy_with_the_by_product_in_the_gas_eV": 0.58, "the_same_with_the_product_settled_to_a_lower_form_which_the_rates_do_not_use_eV": 0.41}, "notes_on_the_results": {"doubts": ["Another proposed path, which might be lower, came to nothing in DFT.", "A stretch of its way has no located saddle, and a higher one may lie there."]}}], "notes_on_the_results": {"doubts": ["One of the face's protons moved to, or well towards, another atom under the bound molecule. The binding includes that, and no barrier to it was searched for."]}}}, "inhibitor_on_the_clean_surfaces": {"Cu(111)": {"cell": "0.88 nm², 64 atoms before the gas, 4×4 k-points and 540 eV", "whole_molecule": {"held_by": "1 bond between its O and the face's Cu", "shortest_distances_Å": {"its O to the face's Cu": 2.08}, "bader_charge_of_the_bound_molecule_e": -0.03, "binding_energy_eV": {"r²SCAN+rVV10": -0.67, "rev-vdW-DF2": -0.47, "optB88-vdW": -0.52, "spread": "0.20 eV (30%)"}, "vibrations": "calculated", "desorption": {"log10_prefactor_per_second_at_250_C": 16.1, "log10_rate_constant_per_second": {"r²SCAN+rVV10": [9.0, 10.4, 11.3], "rev-vdW-DF2": [11.4, 12.3, 12.9], "optB88-vdW": [10.8, 11.8, 12.5], "spread": [2.4, 1.9, 1.6]}}}, "fastest_reaction_by_r²SCAN+rVV10_at_250_C": {"equation": "AcOH → OAc* + H*, by O–H scission", "doubts": ["Some of these results are doubtful; see the notes after them."], "sort": "scission of its O–H bond", "lengths_at_its_top_Å": {"O–H, parting": 1.51}, "bader_charge_of_the_gas's_atoms_at_its_end_e": -0.95, "reaction_energy_eV": {"r²SCAN+rVV10": -1.16, "rev-vdW-DF2": -0.72, "optB88-vdW": -0.79, "spread": "0.44 eV (38%)"}, "vibrations": "calculated", "log10_prefactor_per_second_at_250_C": 13.1, "notes_on_the_results": {"doubts": ["By r²SCAN+rVV10 at 250 °C its H could return within a second, so its rate holds only if that H is carried off."]}}, "other_reactions": [{"equation": "AcOH → C₂H₃O₂* + H*, by C–H scission", "r²SCAN+rVV10": {"reaction_energy_eV": -0.23}}]}, "hydroxylated Si₃N₄": {"cell": "1.50 nm², 150 atoms before the gas, 1×1 k-points and 540 eV", "whole_molecule": {"held_by": "2 hydrogen bonds between its O and the face's H and 1 hydrogen bond between its H and the face's O", "shortest_distances_Å": {"its O to the face's H": 1.7, "its H to the face's O": 1.84}, "bader_charge_of_the_bound_molecule_e": 0.01, "binding_energy_eV": {"r²SCAN+rVV10": -0.83, "rev-vdW-DF2": -0.73, "optB88-vdW": -0.83, "HSE06-D3(BJ)": -0.78, "ωB97M-V": -0.81, "spread": "0.10 eV (12%)"}, "vibrations": "calculated", "desorption": {"log10_prefactor_per_second_at_250_C": 16.7, "log10_rate_constant_per_second": {"r²SCAN+rVV10": [8.0, 9.7, 10.8], "rev-vdW-DF2": [9.2, 10.6, 11.6], "optB88-vdW": [8.0, 9.6, 10.8], "HSE06-D3(BJ)": [8.5, 10.1, 11.2], "ωB97M-V": [8.2, 9.8, 10.9], "spread": [1.2, 1.0, 0.8]}}}, "fastest_reaction_by_r²SCAN+rVV10_at_250_C": {"equation": "OH* + AcOH → OAc* + H₂O", "sort": "condensation of its O–H with the face's O–H group", "lengths_at_its_top_Å": {"O–H, parting": 1.21, "Si–O, parting": 1.82, "H–O, forming": 1.2, "Si–O, forming": 2.04}, "reaction_energy_with_the_by_product_in_the_gas_eV": {"r²SCAN+rVV10": -0.06, "rev-vdW-DF2": 0.0, "optB88-vdW": -0.11, "HSE06-D3(BJ)": -0.05, "ωB97M-V": -0.15, "spread": "0.15 eV"}, "desorption_barrier_of_the_by_product_eV": {"r²SCAN+rVV10": 0.22, "rev-vdW-DF2": 0.15, "optB88-vdW": 0.18, "HSE06-D3(BJ)": 0.15, "ωB97M-V": 0.17, "spread": "0.07 eV (32%)"}, "vibrations": "calculated", "log10_prefactor_per_second_at_250_C": 11.5}, "other_reactions": [{"equation": "AcOH → OAc* + H*, by O–H scission, opening one of the face's Si–N bonds", "doubts": ["Some of these results are doubtful; see the notes after them."], "r²SCAN+rVV10": {"reaction_energy_eV": 0.67}, "notes_on_the_results": {"doubts": ["At 250 °C its product mostly falls back.", "Another proposed path, which might be lower, came to nothing in DFT.", "One of its bonds parts where no saddle was located, so its saddle is that of another stage."]}}]}}, "inhibitor_layers": {"Cu(111)": {"form": "a layer of C₂H₃O₂ from AcOH, held by O–Cu bonds (AcOH → C₂H₃O₂* + ½ H₂)", "molecules_in_the_cell": 10, "molecules_per_nm2": 6.7, "height_Å": 4.5, "bonds_to_the_face": {"O–Cu": {"for_each_molecule": 2.2, "mean_Å": 2.01}}, "share_of_the_face_hidden_from_above": 0.97, "widest_opening_from_above_Å": 0.6, "widest_opening_with_one_missing_Å": 2.1, "energy_of_adding_the_first_eV": {"r²SCAN+rVV10": -0.81, "rev-vdW-DF2": -0.52, "optB88-vdW": -0.62, "spread": "0.29 eV (36%)"}, "loss_by_heat": {"equation": "C₂H₃O₂* → C₂H₃O* + O*", "doubts": ["An acid's layer on a metal may also decompose by C–H scission, which wasn't searched, and so may go far sooner than this.", "Some of these results are doubtful; see the notes after them."], "reaction_energy_eV": {"r²SCAN+rVV10": 2.23, "rev-vdW-DF2": 2.28, "optB88-vdW": 2.32, "spread": "0.09 eV (4%)"}, "vibrations": "calculated and estimated", "log10_rate_of_crossing_its_top_per_molecule_per_second": {"r²SCAN+rVV10": [-14.0, -8.8, -5.3], "rev-vdW-DF2": [-14.0, -8.8, -5.3], "optB88-vdW": [-14.5, -9.2, -5.6], "spread": [0.5, 0.4, 0.3]}, "notes_on_the_results": {"doubts": ["By r²SCAN+rVV10 at 250 °C its product mostly falls back, so its rate of crossing is an upper limit on its decomposing by this path.", "In C₂H₃O₂* → C₂H₃O* + O* nothing was followed to the gas. Its products lie where the path ended, which may be far above their lowest places. So the molecule may decompose nearly as fast as it crosses that top.", "At the top of C₂H₃O₂* → CH₃* + CO₂ one of the face's Cu atoms is pulled 3.0 Å out of it. The top's energy includes that, so it isn't the reaction's on a flat face."]}}, "loss_by_H₂O": {"equation": "C₂H₃O₂* + H₂O → AcOH + OH*", "doubts": ["Some of these results are doubtful; see the notes after them."], "reaction_energy_with_the_by_product_in_the_gas_eV": {"r²SCAN+rVV10": 0.68, "rev-vdW-DF2": 0.58, "optB88-vdW": 0.72, "spread": "0.14 eV (21%)"}, "vibrations": "calculated", "log10_rate_per_molecule_per_second": {"r²SCAN+rVV10": [-0.4, 0.9, 1.3], "rev-vdW-DF2": [-1.0, -0.6, -0.3], "optB88-vdW": [-1.1, -0.4, -0.1], "spread": [0.7, 1.5, 1.6]}, "notes_on_the_results": {"doubts": ["This is of H₂O's binding. The face has rearranged under the bound molecule, in that 2 of its Cu–O bonds parted. The binding includes that, and no barrier to it was searched for."]}}}, "hydroxylated Si₃N₄": {"no_layer": "No layer was built, since by r²SCAN+rVV10 the whole molecule leaves within a second even at 100 °C, and no reaction that was found would leave a lasting product within an hour at 1 kPa and up to 400 °C."}}, "precursor_on_a_full_layer": {"Cu(111)": {"cell": "1.48 nm², with 178 atoms in the slab and its layer, 2×2 k-points and a cutoff of 540 eV", "doubts": ["Some of these results are doubtful; see the notes after them."], "whole_molecule": {"held_by": "bonding of its Hf to an inhibitor's O", "shortest_distances_Å": {"its Hf to an inhibitor's O": 2.02}, "height_of_its_Hf_above_the_undisturbed_layer's_highest_heavy_atom_Å": 2.2, "bader_charge_of_the_bound_molecule_e": -0.16, "binding_energy_eV": {"r²SCAN+rVV10": -1.05, "rev-vdW-DF2": -0.76, "optB88-vdW": -0.94, "spread": "0.29 eV (28%)"}, "vibrations": "estimated", "desorption": {"log10_prefactor_per_second_at_250_C": 16.8, "log10_rate_constant_per_second": {"r²SCAN+rVV10": [5.0, 7.3, 8.8], "rev-vdW-DF2": [8.5, 10.1, 11.2], "optB88-vdW": [6.3, 8.4, 9.7], "spread": [3.5, 2.8, 2.4]}}}, "other_reactions": [{"equation": "[C₂H₃O₂]* + HfCl₄ → Cl* + [C₂H₃O₂]HfCl₃*, where the inhibitor's group is in square brackets", "r²SCAN+rVV10": {"reaction_energy_eV": -1.38}, "notes_on_the_results": {"doubts": ["At 250 °C its product mostly falls back."]}}], "notes_on_the_results": {"doubts": ["The search moved inhibitors by up to 2.6 Å across the face, and the energies include that. No barrier to those moves was calculated, so the layer may block more than this shows."]}}}, "precursor_on_a_layer_with_one_molecule_missing": {"Cu(111)": {"cell": "1.48 nm², with 171 atoms in the slab and its layer, 2×2 k-points and a cutoff of 540 eV", "doubts": ["Some of these results are doubtful; see the notes after them."], "not_searched": ["The products of scission of its Hf–Cl bond didn't keep their bonds as DFT relaxed them."], "whole_molecule": {"held_by": "bonding of its Hf to an inhibitor's O and bonding of its Cl to the face's Cu", "shortest_distances_Å": {"its Cl to the face's Cu": 2.35, "its Hf to an inhibitor's O": 2.06}, "height_of_its_Hf_above_the_undisturbed_layer's_highest_heavy_atom_Å": 0.4, "bader_charge_of_the_bound_molecule_e": -0.04, "binding_energy_eV": {"r²SCAN+rVV10": -2.28, "rev-vdW-DF2": -1.82, "optB88-vdW": -2.08, "spread": "0.46 eV (20%)"}, "vibrations": "estimated", "desorption": {"log10_prefactor_per_second_at_250_C": 16.8, "log10_rate_constant_per_second": {"r²SCAN+rVV10": [-9.6, -4.6, -1.1], "rev-vdW-DF2": [-4.2, -0.1, 2.6], "optB88-vdW": [-7.2, -2.6, 0.5], "spread": [5.4, 4.5, 3.7]}}}, "notes_on_the_results": {"doubts": ["The search moved inhibitors by up to 2.5 Å across the face, and the energies include that. No barrier to those moves was calculated, so the layer may block more than this shows."]}}}, "comparison": {"about": "These are calculated steps on ideal slabs, and no forecast of whether or where a film grows, even where the methods agree. A rule that we built on such steps called 22 of 50 published cases of selective deposition rightly (44%), where always saying “no selectivity” gets 25. What follows comes from the same states as the rates above. The precursor's uptake is how often an empty site gains it for at least a second. Where the bound molecule stays that long, every collision is assumed to count, less any that a calculated saddle before that state turns back. Otherwise it's the collisions times the chance of its likeliest reaction that leaves its central atom there. It has a range where a product can fall back or carry that atom off, or where the whole molecule, if it ignored its neighbours, would fill most sites but leaves within a second, as the further step that uses that state up takes a second or no time. Where r²SCAN+rVV10 has a by-product leave within that second, its calculated exit is the further step, and gives no range. By our own criterion the inhibitor stays where a lone molecule takes the layer's form within 100 s at 100 Pa, and then can't return to the gas within a second. A form that loses an H to a metal, or an acidic one to a bare metallic nitride's N or a metal's adsorbed O (whose hop to the metal is assumed), stays instead unless it's over 0.2 eV uphill in free energy, with that H adsorbed or gone as H₂ at 0.1 Pa, and always where we lack the H's energy. The layer is then taken to be complete, unless heat removes one of its molecules, or takes one over the top of a scission on a metal (other than a β hydrogen's), within a second, which may only thin it, and the precursor then has no rate. Nor has it where a form that wouldn't last crosses such a top, or loses one of two fragments other than H, sooner than it returns to the gas. Otherwise, where no form stays the surface is taken to be clean, though a few molecules may still break there, and where only another form does, whose layer wasn't calculated, the precursor has no rate. A layer is full by our own cut-off on what a further molecule gains, and a missing molecule's site is as it was before the inhibitor came. Further bonds, cross-links and reactions of a molecule's leftover ligands are left out, and only a few sorts of loss were searched. A form that has given off a by-product is assumed not to return, though on a hydroxylated oxide it might, by taking a neighbouring OH's proton.", "the_inhibitor's_fate": {"Cu(111)": {"note": "These leave out a possible way of decomposing, which wasn't searched.", "r²SCAN+rVV10": ["stays", "stays", "stays"], "rev-vdW-DF2": ["stays", "stays", "stays but may not fill its layer"], "optB88-vdW": ["stays", "stays", "stays"]}, "hydroxylated Si₃N₄": {"r²SCAN+rVV10": ["reacts too slowly to stay", "reacts too slowly to stay", "reacts too slowly to stay"], "rev-vdW-DF2": ["reacts too slowly to stay", "reacts too slowly to stay", "reacts too slowly to stay"], "optB88-vdW": ["reacts too slowly to stay", "reacts too slowly to stay", "reacts too slowly to stay"], "HSE06-D3(BJ)": ["reacts too slowly to stay", "reacts too slowly to stay", "reacts too slowly to stay"], "ωB97M-V": ["reacts too slowly to stay", "reacts too slowly to stay", "reacts too slowly to stay"]}}, "log10_of_the_precursor's_uptake_on_Cu(111)_over_that_on_hydroxylated Si₃N₄": {"without the inhibitor": {"r²SCAN+rVV10": ["-3.0 to 6.8", "-5.5 to 6.5", "-0.9 to 6.2"], "rev-vdW-DF2": ["-8.8 to 9.2", "-1.8 to 8.4", "-3.3 to 7.7"], "optB88-vdW": ["-8.1 to 6.5", "-9.6 to 6.2", "-4.6 to 6.0"], "spread": [5.8, 7.8, 3.7]}}, "at_250_C": {"the inhibitor": "By r²SCAN+rVV10, on Cu(111) the inhibitor stays, and on hydroxylated Si₃N₄ it reacts too slowly to stay. On Cu(111) the layer's form lasts only if the H that it loses is carried off. On Cu(111) H₂O removes a better-held molecule of the layer in about 10^-1 s (C₂H₃O₂* + H₂O → AcOH + OH*, +0.7 eV). What that leaves can differ from the calculated gap. On Cu(111) the layer may decompose far sooner than calculated, by a scission that wasn't searched.", "without the inhibitor": "By r²SCAN+rVV10, on Cu(111) the precursor is taken up by reacting (HfCl₄ → HfCl₃* + Cl*), at about 10^-1 s⁻¹, or at about 10^4 s⁻¹ if that product, which can fall back, is used up at once. On hydroxylated Si₃N₄ the precursor is taken up by reacting (O–H* + HfCl₄ → O–HfCl₃* + HCl), at about 10^-2 s⁻¹, or at about 10^4 s⁻¹ if the whole molecule, which fills most sites but leaves within a second, is used up at once. On hydroxylated Si₃N₄ that reaction may have an easier way than the one that is given, so the rate may be too low. Its calculated uptake is left undecided between the two by all 3 methods."}}, "run_times": {"about": "Measured hours of all the calculations that this pair draws on, most of which other records share. A card is a GPU.", "programs": ["dft", "dft", "PET-MAD-S 1.6.0", "dft-python", "simple-dftd3 1.7"], "r²SCAN+rVV10": {"core_hours": 893.74}, "rev-vdW-DF2": {"core_hours": 152.86}, "optB88-vdW": {"core_hours": 160.33}, "HSE06-D3(BJ)": {"core_hours": 1.43, "card_hours": 0.09}, "ωB97M-V": {"core_hours": 5.6, "card_hours": 0.2}, "searches, and other runs": {"core_hours": 699.22, "card_hours": 0.3}}}